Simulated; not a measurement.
{"formula": "BaAg2SnTeS3", "space_group": "P1", "property": "lattice thermal conductivity", "of": {"temperature_K": 600}, "method": {"name": "the phonons' Boltzmann equation with three-phonon, four-phonon and isotope scattering, and wave-like tunnelling between branches, on forces from r²SCAN+rVV10", "program": "The DFT code, phono3py 4.13 and FourPhonon 1.3, with our own scripts for the force constants", "known_error": "In our tests near 300 K, some in PBEsol, crystals that were too anharmonic for this method or had imaginary modes came out at 0.3 to 4 times the measured value."}, "notes": ["Te and S are ordered here on sites with like surroundings, over which a real sample may mix them at random. The conductivity is the ordered model's. Scattering by disorder is left out, so the disordered alloy's may be several times lower, above all where it mixes unlike masses.", "An element's sites are numbered in the order in which the structure lists them.", "Wavevectors q are in the reciprocal axes of the conventional cell.", "The values leave out spin–orbit coupling.", "The remaining notes are on the crystal's structure and ground state.", "r²SCAN+rVV10 puts Cu's and Ag's filled d levels too high, so such a compound's gap is typically 0.6 to 1.1 eV too narrow, and can close."], "caution": "Some of these results are doubtful; see the notes after them.", "structure": {"cell": {"a": 6.389, "b": 6.461, "c": 6.669, "alpha": 112.55, "beta": 114.4, "gamma": 99.25}, "sites": [["Ag", "1a", 0, 0, 0], ["Ag", "1a", 0.3959, 0.3337, 0.018], ["Ba", "1a", 0.2113, 0.6538, 0.5408], ["Sn", "1a", 0.661, 0.1116, 0.4729], ["Te", "1a", 0.0372, 0.5102, 0.9189], ["S", "1a", 0.2908, 0.143, 0.4709], ["S", "1a", 0.6545, 0.1035, 0.1055], ["S", "1a", 0.7195, 0.7677, 0.5132]], "relaxed_in": "r²SCAN+rVV10", "starting_structure": "a calculated one from the Open Quantum Materials Database"}, "values": {"conductivity_W_per_m_K": null}, "ground_state": {"method": "r²SCAN+rVV10", "program": "dft", "energy_above_hull_meV_per_atom": 56, "magnetic_order": "none"}, "notes_on_the_results": {"notes": ["The conductivity isn't settled, since in displacements as large as thermal motion's at 600 K the cubic forces are 31.2% of the harmonic ones, and we trust force constants of the lattice at rest only up to 30%. The fitted force constants give no imaginary phonon.", "Its phonons' widths are on average 50.5% of their frequencies, counting none as over 100%, where we trust this perturbation theory only up to 8%. Without four-phonon scattering, whose calculated rates are unsure once they are so high, the mean width would be 21.0%. The solution itself came to 0.23 W/(m K), as a mean over directions. That and the figures below may be far off, and count as no values. In our tests, crystals that were too anharmonic mostly came out at 0.4 to 0.9 times their measured conductivities, but CuI at 4 times. The force constants were fitted to the forces in 296 randomly displaced supercells, with Born charges found by perturbation theory with r²SCAN.", "By direction, the solution came to 0.22 W/(m K) along a, 0.23 along b and 0.24 along c, and its principal values are 0.17, 0.23 and 0.29. The lowest lies 42° from the normal to a and c.", "The heat capacity is 1.53 MJ/(m³ K). In displacements as large as classical thermal motion's, the cubic forces are 31% of the harmonic ones. The strongest bonds set that figure, which says little of a loosely held atom. Over all the modes, most of which carry little heat, the phonons' widths are on average 50.5% of their frequencies, and would be 21.0% without four-phonon scattering. Four-phonon collisions make 51% of the scattering of those that carry the heat.", "Half of the heat is carried by phonons below 84 cm⁻¹, and nine tenths below 197, in a spectrum that reaches 362 and whose widest gap runs from 278 to 328. Half is carried by free paths of over 0.17 nm, in modes that hold 7.9% of the heat capacity. Half is carried by phonons that are faster than 0.83 km/s, and half by those that live longer than 0.23 ps. These medians follow whichever modes still carry the heat, so more scattering can raise them.", "By frequency, in steps of 50 cm⁻¹ from zero, the shares of the heat are 27, 33, 21, 10, 2, 0 and 2%, with 4% above 350. By branch, counted from the lowest at each wavevector, the first 6 carry 2, 9, 7, 5, 6 and 5%, and the other 18 together 66%.", "These are the 8 modes with the largest shares of the heat on this mesh of 1,331 wavevectors, each with its number of equivalent wavevectors, its frequency, speed and lifetime, and their joint share: branch 2 at q = (0, 0, 1/11), ×2, 11 cm⁻¹, 1.9 km/s, 3.1 ps, 2.2%; branch 3 at q = (0, 1/11, 0), ×2, 15 cm⁻¹, 2.6 km/s, 0.48 ps, 0.7%; branch 3 at q = (1/11, 0, −1/11), ×2, 15 cm⁻¹, 2.5 km/s, 0.49 ps, 0.7%; branch 3 at q = (0, 0, 1/11), ×2, 19 cm⁻¹, 2.8 km/s, 0.36 ps, 0.6%; branch 3 at q = (1/11, 0, 0), ×2, 16 cm⁻¹, 2.7 km/s, 0.36 ps, 0.6%; branch 2 at q = (0, 1/11, 0), ×2, 10 cm⁻¹, 2.0 km/s, 0.57 ps, 0.5%; branch 24 at q = (0, 1/11, 0), ×2, 352 cm⁻¹, 3.0 km/s, 0.39 ps, 0.4%; branch 3 at q = (0, 1/11, −1/11), ×2, 19 cm⁻¹, 3.2 km/s, 0.19 ps, 0.4%. The modes nearest Γ also stand for the longer waves that the mesh misses, so their shares, and those of the lowest frequencies, depend on the mesh. The four-phonon rates are sampled at random, so the lifetime and share of a mode that is scattered mostly that way can be far off.", "It would be 29% higher without four-phonon scattering, the same with one isotope of each element, and the same by relaxation times, which treat every collision as resisting the flow. Tunnelling between modes gives 90% of it, or 0.21 W/(m K), which is left out of the shares of the heat above. In grains of 100 nm, whose walls scatter every phonon, it is 0.23 W/(m K), or 100% as much. That includes 0.21 W/(m K) of tunnelling, which was calculated again with the walls' scattering added to the modes' widths. Of the heat in those grains, tunnelling aside, half is carried below 84 cm⁻¹ and nine tenths below 197, and the lowest three branches carry 18%. With tunnelling, the conductivity within such a grain is 0.22 W/(m K) along a, 0.23 along b and 0.24 along c. Tunnelling isn't calculated again for the mean values without four-phonon scattering and with one isotope of each element, but is held at 0.21 W/(m K).", "By the fitted force constants, the lowest optical mode at Γ is 25 cm⁻¹, with 83% of its kinetic energy on Ag (82% on Ag2); and the lowest mode of the waves that double the cell, at q = (1/2, 1/2, 1/2), is 11 cm⁻¹, with 94% of its kinetic energy on Ag (90% on Ag2). Under 40 cm⁻¹ the fit can be off by tens of cm⁻¹, and can hide a weak instability. A mode can be low because its atoms are heavy, so these shares needn't show which atom is held most loosely.", "At 600 K its phonons are strongly damped. Heat then also shifts their frequencies, which is left out, and can change the value by a third or more.", "In its harmonic spectrum, by frozen waves, a mode at Γ or on the zone's boundary is too soft, beside the calculation's noise, to be sure of its frequency or that it's real."]}, "run_times": {"this_property": ["Drawing of randomly displaced supercells: 1 s on 4 vCPUs (AMD EPYC).", "r²SCAN+rVV10 single point, 210 runs: from 6 s (40 atoms, 6 k-points) to 42 s (40 atoms, 16 k-points) on 16 vCPUs, summing to 55 min.", "r²SCAN+rVV10 single point, 90 runs (24 atoms): from 19 s (9 k-points) to 64 s (12 k-points) on 4 vCPUs (Intel Xeon), summing to 62 min.", "r²SCAN DFPT permittivity and Born charges with their ground state (8 atoms, 5×5×5 k-mesh, further k-points of its own for the field's response): 69 s on 16 vCPUs (Intel Xeon).", "phono3py and FourPhonon, phonon Boltzmann transport with three-phonon scattering and randomly sampled four-phonon processes, after a fit of force constants to given forces (8 atoms, 1,331 three-phonon q-points): 12 min on 16 vCPUs (Intel Xeon).", "Together these used 22 vCPU-hours."]}}